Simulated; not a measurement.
{"formula": "Y2TeSe2", "space_group": "Immm", "property": "point defect", "of": {"defect": "Te vacancy"}, "method": {"name": "HSE06 supercell at one k-point, with the atoms held where r²SCAN+rVV10 left them after a search in PBEsol, and corrected for its size", "program": "VASP 6.6.1, with our DFT code for the band gap and the permittivities, and pydefect 0.10.1 for the correction", "known_error": "Seven anion vacancies' levels were 0.5 eV from measured ones on average."}, "notes": ["Charges from +2 to 0 were calculated, in a supercell of 50 atoms whose images lie 12.0 Å apart. There, at one mean-value k-point, away from Γ, VASP relaxed five defect structures with PBEsol, and then, with r²SCAN+rVV10, the best at each charge that the defect held. A relaxation stops, often at its first step in the second functional, once it is predicted to gain under 4 meV more in the first or 8 meV in the second, and that gain is counted. One that runs out of steps may have up to 50 meV left. The size correction (after Kumagai and Oba) uses a static permittivity of 11.9 to 16.4 by axis.", "The remaining notes are on the crystal's structure and ground state.", "The gap in r²SCAN+rVV10 is typically 20 to 30% too narrow, by our tests.", "With spin–orbit coupling a gap in r²SCAN+rVV10 is usually too narrow, so it needn't be nearer the real one than the gap without."], "caution": "Some of these results are doubtful; see the notes after them.", "structure": {"cell": {"a": 4.225, "b": 5.631, "c": 13.301}, "sites": [["Y", "4i", 0, 0, 0.1658], ["Te", "2b", 0, 0.5, 0.5], ["Se", "4j", 0.5, 0, 0.3096]], "relaxed_in": "r²SCAN+rVV10", "starting_structure": "a calculated one, made by putting other elements into a structure from the Materials Project or the Crystallography Open Database and relaxing it with the learned potential PET-OMat"}, "values": {"host_band_gap_eV": 2.14, "stable_charges": [2, 1, 0], "further_charges_may_be_stable": true, "transition_levels": [{"charges": "+2/+1", "above_valence_band_eV": 1.67, "below_conduction_band_eV": 0.47}, {"charges": "+1/0", "above_valence_band_eV": null, "below_conduction_band_eV": null}]}, "ground_state": {"method": "r²SCAN+rVV10", "program": "our DFT code", "energy_above_hull_meV_per_atom": 14, "magnetic_order": "none"}, "notes_on_the_results": {"notes": ["VASP then ran HSE06 on three of the defect's structures and on the perfect cell, with the atoms held. Those are the states that were stable in r²SCAN or might become so, and the hybrid hasn't tested any other charge. The valence-band top is the perfect cell's highest level, moved by r²SCAN's step from its k-point to the true top, and the gap of 2.1 eV is HSE06's by our DFT code. These values leave out spin–orbit coupling, which narrows the ground state's gap by 0.15 eV.", "As the Fermi level rises through the gap, the defect's charge goes from +2 to +1, then 0. (+2/+1) lies 1.67 eV above the valence-band top and 0.47 eV below the conduction-band bottom. (+1/0) isn't settled: at a charge of 0, a further electron may well be held like the one before it, but this method can't show by how much. It isn't known whether the defect can turn negative.", "Counting from the valence-band top, the study from r²SCAN+rVV10's energies, in the same gap, has (+2/+1) at 1.48 eV; (+1/0) at 2.09 eV. Not all of that study's levels are settled.", "At a charge of +2, its 4 nearest Y (at first 3.05 Å away) move about 0.3 Å outwards. At a charge of +1, with one unpaired electron and 78% of the atoms' spin on four Y, its 4 nearest Y (at first 3.05 Å away) move about 0.1 Å outwards.", "These further numbers aren't settled. By HSE06's own states, at +2, +1 and 0, (+1/0) lies 0.04 eV inside the conduction band."]}, "run_times": {"this_property": ["Our DFT code, r²SCAN single point, 2 runs (5 atoms): 6 s (64 k-points) and 6 s (240 k-points) on 4 vCPUs.", "Our DFT code, r²SCAN single point with band energies, 2 runs (5 atoms, 64 k-points): 5 s (bands at 9 k-points) and 10 s (bands at 78 k-points) on 4 vCPUs.", "Our DFT code, HSE06 single point with band energies (5 atoms, 72 k-points, bands at 5 k-points): 83 s on 16 vCPUs (Intel Xeon).", "Our DFT code, r²SCAN single point with band energies (5 atoms, 135 k-points, bands at 4 k-points): 10 s on 4 vCPUs (Intel Xeon).", "Our DFT code, r²SCAN DFPT Γ-point phonons, permittivity and Born charges with their ground state (5 atoms, 96 k-points, further k-points of its own for the field's response): 27 s on 16 vCPUs (Intel Xeon).", "pydefect, finite-size charge corrections, 7 runs: 2 to 3 s each on 4 vCPUs, summing to 17 s.", "Its runs, timed or not, include those on the perfect crystal, and the semilocal search for the defect's structures."]}}